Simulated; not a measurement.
{"formula": "Cu2RhSeS2", "space_group": "C2/m", "property": "optical response and colour of a metal", "method": {"name": "r²SCAN", "program": "dft", "known_error": "In our tests on 21 metals, its reflectance near 633 nm missed the measured one by 4 percentage points in the median, but by 19 to 28 in copper, TiN and AuAl₂, and in an earlier test by 38 in VN."}, "notes": ["The spectrum is that of independent particles, without local fields or spin–orbit coupling. The free electrons' damping isn't calculated, but taken as 0.1 eV. The transitions between bands are smeared by 0.1 eV, and their lifetimes, which would smooth peaks and dips, are left out.", "A reflectance is a flat surface's at normal incidence, and the colour is that of its mirror reflection in daylight. They and ε are means over polarisations. The film is free-standing and has that mean ε, and the sunlight is AM1.5G. The sphere is far smaller than the wavelength, and a value for a range is a mean over photon energy.", "r²SCAN puts the filled d bands of Cu too high, so any transitions from them begin too low, in a true metal by some tenths of an eV.", "The lowest plasmon is taken as the first energy at which ε₁ rises through zero with an ε₂ under 2, or under 5 if that zero is sharp. The strongest peak of energy loss can lie far higher. Over 8 eV ε₁ often grazes zero, so the plasmon can be many eV wide, and another zero could have counted. Its energy hasn't been tested against measurement."], "values": {"unscreened_plasma_energy_of_free_electrons_eV": 1.78, "least_unscreened_plasma_energy_over_polarisations_eV": 0.83, "polarisation_of_plasmon_and_onset": "in the direction in which the crystal conducts best", "lowest_plasmon_eV": 19.83, "interband_onset_eV": null, "reflectance_percent": {"450 nm": 41, "550 nm": 45, "633 nm": 43, "650 nm": 43}, "permittivity_at_633_nm": {"ε1": 4.3, "ε2": 12}, "interband_ε2": {"0.5 eV": 24, "0.75 eV": 15, "1 eV": 15, "1.25 eV": 19, "1.5 eV": 17, "2 eV": 12, "3 eV": 8.0, "5 eV": 5.2}, "colour_CIELAB": {"L*": 72, "a*": -3, "b*": 4, "C*": 5}, "sunlight_absorbed_by_an_opaque_piece_percent": 55, "daylight_through_a_10_nm_film_percent": 34, "width_of_hyperbolic_range_eV": 0.0, "absorption_of_a_small_sphere_in_water_um2_per_um3": {"400 to 700 nm": 20, "700 to 1350 nm": 5.3}, "mean_interband_ε2_from_800_to_2500_nm": 17}, "structure": {"cell": {"a": 17.841, "b": 3.628, "c": 6.683, "beta": 94.7}, "sites": [["Cu", "4i", 0.0318, 0, 0.1814], ["Cu", "4i", 0.2993, 0, 0.5405], ["Rh", "4i", 0.3436, 0, 0.9504], ["Se", "4i", 0.2455, 0, 0.2067], ["S", "4i", 0.0938, 0, 0.8817], ["S", "4i", 0.4183, 0, 0.6646]], "relaxed_in": "r²SCAN", "starting_structure": "a calculated one from the Open Quantum Materials Database"}, "ground_state": {"method": "r²SCAN", "program": "dft", "energy_above_hull_meV_per_atom": 109, "magnetic_order": "none"}, "notes_on_the_results": {"notes": ["The free electrons' plasma energy is 1.78 eV (2.7 along b, 1.2 at 24° from a and 0.8 at 29° from c). The plasmon is given for light polarised in the direction in which the crystal conducts best. That polarisation's ε₁ first rises through zero at 0.80 eV, but with an ε₂ of 11 that is too damped to count as a plasmon. The lowest zero that is sharp, or has little loss, is the plasmon at 19.83 eV.", "Up to 8 eV, the mean ε₂ of the transitions between bands has local peaks of 19 at 1.3 eV and 6.5 at 5.5 eV. For light polarised in the direction in which the crystal conducts best, the ε₂ of the transitions between bands is already over 1 at 0.3 eV, the lowest energy that is looked at, so no onset is given. A clear window, in which it stays under 1 just above the plasmon, is looked for only where the plasmon lies under 5 eV.", "At 633 nm, by axis, ε is −1.5 + 15i nearly perpendicular to the bc plane, 3.5 + 11i along b and 11 + 10i at 3° from c. Depending on the polarisation, the reflectance runs from 38 to 51%, a contrast of 14 points by the unrounded values.", "Between 0.5 and 5 eV, a small sphere of it in water absorbs with its most prominent peak at 3.51 eV, where its cross-section for each volume is 48 μm² per μm³ and ε is −0.39 + 4.5i for the polarisation that absorbs most. The sphere's plasmon needs ε₁ near −3.5 and a small ε₂.", "From 1.64 eV to 2.91 eV, ε₁ is negative for one polarisation and positive for another, and that is the widest of several such stretches. But to count as hyperbolic it has to be larger in size than ε₂ in both, and no such range is 0.05 eV wide. Within that stretch it comes nearest at 2.56 eV, where ε is −2.3 + 9.3i at 30° from a and 3.2 + 12i at 25° from c."]}, "run_times": {"this_property": ["r²SCAN single point with independent-particle optics (12 atoms, 288 k-points, 144-point k-mesh for the optics, 158 bands, k·p interpolation between the k-points): 98 s on 16 vCPUs (Intel Xeon)."]}}